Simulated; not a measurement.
{"formula": "MgAl2Se4", "space_group": "I-42m", "property": "band gap under pressure", "method": {"name": "r²SCAN+rVV10, from cells of slightly less and more volume with the shape and atoms relaxed, at 0 K", "program": "dft", "known_error": "In our tests of r²SCAN on nine mostly stiff crystals without moments, the gap's dE/d ln V was on average 1.0 eV from the measured one and its dE/dP 7 meV per GPa, though a soft crystal's error per GPa can be many times that."}, "notes": ["The remaining notes are on the crystal's structure and ground state.", "The gap in r²SCAN+rVV10 is typically 20 to 30% too narrow, by our tests."], "caution": "The crystal's structure or ground state is in some doubt; see the notes after the results.", "structure": {"cell": {"a": 5.442, "c": 11.75}, "sites": [["Mg", "2a", 0, 0, 0], ["Al", "4d", 0, 0.5, 0.25], ["Se", "8i", 0.231, 0.231, 0.3725]], "relaxed_in": "r²SCAN+rVV10", "starting_structure": "a calculated one from the Alexandria database"}, "values": {"gap_slope_with_pressure_meV_per_GPa": 88.7, "gap_slope_with_log_volume_eV": -3.73, "least_direct_gap_slope_with_log_volume_eV": -3.31, "hydrostatic_bulk_modulus_GPa": 42.0}, "ground_state": {"method": "r²SCAN+rVV10", "program": "dft", "energy_above_hull_meV_per_atom": 18, "band_gap_eV": 2.7, "magnetic_order": "none"}, "notes_on_the_results": {"notes": ["With 2% less and more volume (steps of 0.02 in ln V), and the shape and atoms relaxed, the pressure changes by +0.87 and −0.81 GPa, which is a bulk modulus of 42.0 GPa. Each 1% of volume changes a by 0.25% and c by 0.51%.", "The r²SCAN+rVV10 gap changes by +73 meV when squeezed and by −76 meV when stretched, so dE/d ln V is −3.73 eV and dE/dP is 88.7 meV per GPa.", "The least direct gap changes by +65 meV when squeezed and by −68 meV when stretched, so its dE/d ln V is −3.31 eV and its dE/dP is 78.7 meV per GPa.", "The remaining notes are on the crystal's structure and ground state.", "The crystal lies 18 meV per atom above another structure of this formula, one built by analogy with a form of ZnAl₂Se₄, in space group I-4."]}, "run_times": {"this_property": ["r²SCAN+rVV10 relaxation in a fixed cell, 5 runs (7 atoms, 245 k-points): from 5 s (1 step) to 10 s (3 steps) on 16 vCPUs, summing to 33 s.", "r²SCAN+rVV10 single point with band energies, 3 runs (7 atoms, 75 k-points, bands at 42 k-points): 11 s each on 4 vCPUs (Intel Xeon), summing to 33 s.", "Together these used 11 vCPU-minutes."]}}